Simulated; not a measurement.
{"formula": "CaGe5Br12", "space_group": "C2/m", "property": "electric field gradients and quadrupole couplings", "method": {"name": "r²SCAN+rVV10", "program": "dft", "known_error": "In our tests on 74 crystals, 83 quadrupole couplings of various elements lay typically 10% from the measured ones, and within 25% four times in five, though small ones can be far off."}, "notes": ["The gradients are for atoms at rest. Vzz is the tensor's principal value of largest size. A coupling is the size of eQVzz/h, for the isotope's tabulated quadrupole moment Q (Stone, IAEA, INDC(NDS)-0833, 2021). A site's number counts its element's sites in the structure's order.", "The remaining notes are on the crystal's structure and ground state.", "The gap of a halide in r²SCAN+rVV10 is typically 25 to 35% too narrow, by our tests."], "values": {"sites": {"Ca": {"Vzz_1e21_V_per_m2": 0.36, "asymmetry": 0.01, "isotope": "43Ca", "quadrupole_coupling_size_MHz": 0.355, "highest_NQR_line_MHz": 0.076}, "Ge1": {"Vzz_1e21_V_per_m2": 0.78, "asymmetry": 0.09, "isotope": "73Ge", "quadrupole_coupling_size_MHz": 3.68, "highest_NQR_line_MHz": 0.612}, "Ge2": {"Vzz_1e21_V_per_m2": 0.46, "asymmetry": 0.0, "isotope": "73Ge", "quadrupole_coupling_size_MHz": 2.18, "highest_NQR_line_MHz": 0.363}, "Ge3": {"Vzz_1e21_V_per_m2": 0.78, "asymmetry": 0.04, "isotope": "73Ge", "quadrupole_coupling_size_MHz": 3.68, "highest_NQR_line_MHz": 0.613}, "Br1": {"Vzz_1e21_V_per_m2": -0.66, "asymmetry": 0.37, "Vzz_axis": "along c", "isotope": "79Br", "quadrupole_coupling_size_MHz": 4.89, "highest_NQR_line_MHz": 2.5}, "Br2": {"Vzz_1e21_V_per_m2": -9.96, "asymmetry": 0.04, "Vzz_axis": "towards a neighbouring Ca", "isotope": "79Br", "quadrupole_coupling_size_MHz": 74.4, "highest_NQR_line_MHz": 37.2}, "Br3": {"Vzz_1e21_V_per_m2": -1.07, "asymmetry": 0.22, "Vzz_axis": "at 53° to its shortest bond (to Ge)", "isotope": "79Br", "quadrupole_coupling_size_MHz": 8.02, "highest_NQR_line_MHz": 4.04}, "Br4": {"Vzz_1e21_V_per_m2": -9.99, "asymmetry": 0.04, "Vzz_axis": "towards a neighbouring Ca", "isotope": "79Br", "quadrupole_coupling_size_MHz": 74.6, "highest_NQR_line_MHz": 37.3}}}, "structure": {"cell": {"a": 6.983, "b": 12.095, "c": 12.841, "beta": 100.44}, "sites": [["Ca", "2a", 0, 0, 0], ["Ge", "2d", 0, 0.5, 0.5], ["Ge", "4g", 0, 0.3333, 0], ["Ge", "4h", 0, 0.1669, 0.5], ["Br", "4i", 0.1248, 0, 0.3734], ["Br", "4i", 0.2982, 0, 0.8725], ["Br", "8j", 0.1246, 0.3332, 0.3742], ["Br", "8j", 0.2128, 0.1704, 0.1274]], "relaxed_in": "r²SCAN+rVV10", "starting_structure": "a calculated one from the Alexandria database"}, "ground_state": {"method": "r²SCAN+rVV10", "program": "dft", "energy_above_hull_meV_per_atom": 14, "magnetic_order": "none"}, "notes_on_the_results": {"notes": ["By Löwdin's projections, Br2's p orbital along the axis of Vzz holds 1.86 electrons, and the two across it 1.73 each on average; Br3's p orbital along the axis of Vzz holds 1.77 electrons, and the two across it 1.74 each on average; Br4's p orbital along the axis of Vzz holds 1.86 electrons, and the two across it 1.73 each on average. These counts move charge from anions to cations, so they compare only between sites with like neighbours, and to about 0.03 electron. In our tests an imbalance of under 0.2 electron followed the gradient poorly."]}, "run_times": {"this_property": ["r²SCAN+rVV10 single point with electric field gradients (18 atoms, 75 k-points): 16 s on 16 vCPUs (Intel Xeon).", "r²SCAN+rVV10 single point (18 atoms, 75 k-points): 30 s on 16 vCPUs (Intel Xeon).", "Together these used 12 vCPU-minutes."]}}